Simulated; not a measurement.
{"formula": "CsPbCl3", "space_group": "Pm-3m", "property": "the band gap in LAK, TASK, mTASK or HLE17, semilocal stand-ins for a hybrid", "method": {"name": "a meta-GGA made for gaps, starting from the crystal as relaxed in r²SCAN+rVV10", "program": "VASP 6.6.1", "settings": {"functional": "HLE17"}, "run_in": "HLE17", "in_general": "Each meta-GGA is self-consistent on the ground state's structure and magnetic order, without spin–orbit coupling. In our tests against measured gaps, mean errors for s–p semiconductors and wide-gap insulators were: TASK +0.1 and −0.5 eV, mTASK +0.4 and +0.5, LAK −0.2 and −2.4, HLE17 −0.3 and −1.7, and r²SCAN −0.6 and −2.5. All were low for oxides with empty d shells, and TASK averaged −0.7 in oxides and fluorides. VASP gives the levels, and our own scripts find the band edges. Any check in GPAW calls Libxc through a wrapper of our own for LAK and HLE17, and makes some of its PAW files afresh.", "caveats": ["HLE17's authors scaled its exchange and correlation empirically, partly to match semiconductors' measured band gaps, and this crystal may have been among those used."]}, "values": {"band_gap_in_HLE17_in_eV": 3.08, "excess_of_the_least_direct_gap_over_the_band_gap_in_HLE17_in_eV": 0}, "structure": {"cell": {"a": 5.627}, "sites": [["Cs", "1a", 0, 0, 0], ["Pb", "1b", 0.5, 0.5, 0.5], ["Cl", "3c", 0, 0.5, 0.5]], "relaxed_in": "r²SCAN+rVV10", "starting_structure": "a calculated one from the Materials Project"}, "notes_on_the_results": {"notes": ["Band gap in HLE17, by VASP, on the structure that r²SCAN+rVV10 gave: 3.08 eV, direct, at R.", "Band gap in r²SCAN+rVV10 itself, by our DFT code in the ground state: 2.31 eV, direct, at R."]}, "run_times": {"this_calculation": ["VASP, HLE17 ground state and band-edge search (5 atoms, 54 k-points): 83 s on 16 vCPUs (AMD EPYC)."]}}